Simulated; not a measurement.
{"formula": "Sr2ZnN2", "space_group": "I4/mmm", "property": "point defect", "of": {"defect": "O on N's site"}, "method": {"name": "r²SCAN supercell at one k-point, searched from several starting structures in PBEsol, relaxed in VASP, given its energies by single points in our DFT code, corrected for its size, and set against HSE06's band edges", "program": "VASP 6.6.1 for the supercells' structures, with our DFT code for their energies, our DFT code for the band edges and the permittivity, and pydefect 0.10.1 for the correction", "known_error": "Twenty donors' levels were 0.15 eV from measured ones on average, but the seven deeper than 0.1 eV were 0.4 off and the worst 1.4; formation energies were 0.5 eV off for Schottky and Frenkel pairs, nearly all in halides, and a like calculation of neutral oxygen vacancies was 0.8 eV off. All those tests but the oxygen vacancies' had VASP's energies for the supercells, and not our DFT code's. The cells weren't relaxed again in our DFT code, which would usually change the energies only slightly."}, "notes": ["Charges from +1 to −1 were calculated, in a supercell of 60 atoms whose images lie 10.9 Å apart. There, at one mean-value k-point, away from Γ, VASP relaxed ten defect structures with PBEsol, and then, with r²SCAN, the best at each charge that the defect held. A relaxation stops, often at its first step in the second functional, once it is predicted to gain under 4 meV more in the first or 8 meV in the second, and that gain is counted. One that runs out of steps may have up to 50 meV left. The size correction (after Kumagai and Oba) uses a static permittivity of 15.4.", "Only the nearest neighbours are listed, so longer bonds may be left out.", "The remaining notes are on the crystal's structure and ground state.", "The gap in r²SCAN is typically 20 to 30% too narrow, by our tests."], "caution": "Some of these results are doubtful; see the notes after them.", "structure": {"cell": {"a": 3.853, "c": 12.773}, "sites": [["Sr", "4e", 0, 0, 0.3415], ["Zn", "2a", 0, 0, 0], ["N", "4e", 0, 0, 0.1425]], "relaxed_in": "r²SCAN", "starting_structure": "a measured one from the Crystallography Open Database"}, "values": {"host_band_gap_eV": 1.67, "stable_charges": [1, 0], "further_charges_may_be_stable": true, "transition_levels": [{"charges": "+1/0", "above_valence_band_eV": null, "below_conduction_band_eV": null}], "formation_energy_with_fermi_level_at_valence_band_top_eV": {"+1": -0.16, "0": null, "-1": 3.39}, "formation_energy_with_fermi_level_in_mid_gap_eV": 0.67, "growth_for_these_energies": {"favours_the_defect": "most", "chemical_potentials_from_elements_at_0_K_eV": {"O": -5.26, "N": -1.03}, "in_equilibrium_with": ["N₂ gas at 1000 K and 1 bar", "solid Sr₄Zn₅₁ from the Materials Project", "solid SrO from the Materials Project"]}}, "ground_state": {"method": "r²SCAN", "program": "our DFT code", "energy_above_hull_meV_per_atom": 0, "magnetic_order": "none"}, "notes_on_the_results": {"notes": ["Aligned by the mean electrostatic potential, HSE06's valence-band top lies 0.50 eV below r²SCAN's, and its conduction-band bottom 0.04 eV above r²SCAN's, whose gap is 1.13 eV with the supercell's settings. Unless it is said below, a deep level stays put while those edges move, so its depth changes by that edge's shift.", "The formation energies and levels are from single points in our DFT code with r²SCAN, at the same k-point, on the structures that VASP relaxed: the perfect cell's and the defect's at charges of +1, 0 and −1. The elements' energies are our DFT code's too, as the chemical potentials are. The structures, the spins, the orbitals that decide which states count, the trapped electron's binding and the band masses are VASP's. So are r²SCAN's own gap and band edges above.", "The level (+1/0) isn't settled: at a charge of 0, the search for a trapped electron found only one that has at most a quarter of its orbital on any one atom, and whose depth this method can't give. Such a carrier can still be a small polaron that one atom shares with its neighbours. By r²SCAN or r²SCAN+rVV10, with the self-interaction taken out, most that we examined had over two thirds of their orbital on seven atoms. It isn't known whether the defect can turn negative.", "At a charge of +1, it has 1 Zn at 1.83 Å and 1 Sr at 2.51 Å, where N had 1 Zn at 1.82 Å and 1 Sr at 2.54 Å.", "At a charge of −1 it or the atoms near it can rearrange, but the best such structure that was found misses being stable by 0.23 eV where it comes nearest: it has 1 Zn at 2.16 Å and 5 Sr at 2.42 to 2.85 Å, where N had 1 Zn at 1.82 Å and 5 Sr at 2.54 to 2.73 Å.", "These further numbers aren't settled. A state at a charge of 0 isn't counted, since a carrier might trap itself more deeply. If it is counted, then by r²SCAN's own states, at +1, 0 and −1, (+1/0) lies 0.02 eV below the conduction-band bottom. At a charge of 0 the search for a trapped electron found one that is bound by 0.36 eV, but only 24% of it lies on its leading atom. The distortion that traps the electron costs 0.70 eV, so that its light would peak at 0.61 eV.", "These numbers aren't settled, and are only for information. With the Fermi level at the valence-band top, the formation energy came out at 1.49 eV or less at a charge of 0. A bound isn't a run's energy, but that of the next charge with a weakly bound carrier added.", "N₂ and O₂ are taken as no richer than at 1000 K and 1 bar, and all else is at 0 K. With the Fermi level less than 0.16 eV above the valence-band top its energy is below zero, so it would form until it had pushed the Fermi level back."]}, "run_times": {"this_property": ["Our DFT code, r²SCAN single point, 5 runs: from 5 s (5 atoms, 100 k-points) to 37 s (60 atoms, 1 k-point, spin-polarised) on 4 vCPUs, summing to 1.7 min.", "Our DFT code, HSE06 single point with band energies (5 atoms, 147 k-points, bands at 3 k-points): 39 s on 16 vCPUs (AMD EPYC).", "Our DFT code, r²SCAN single point with band energies (5 atoms, 243 k-points, bands at 4 k-points): 7 s on 4 vCPUs (AMD EPYC).", "Our DFT code, r²SCAN DFPT Γ-point phonons, permittivity and Born charges with their ground state (5 atoms, 243 k-points, further k-points of its own for the field's response): 18 s on 16 vCPUs (AMD EPYC).", "pydefect, finite-size charge corrections, 12 runs: 2 to 3 s each on 4 vCPUs, summing to 26 s.", "Its runs, timed or not, include those on the perfect crystal, and any on an element, but not those behind its hull of competing phases."]}}